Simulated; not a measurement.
{"formula": "LiSr3As2H", "space_group": "Pnma", "property": "relaxed structure and formation energy", "method": {"name": "r²SCAN", "program": "dft", "known_error": "On compounds other than oxides and halides in our tests, it missed measured formation enthalpies by 0.06 eV per atom and volumes by 1.6% on average. Its competing phases and elements may have used one too. Put on one zero, their energies agreed within 0.13 meV per atom in nine of ten, but about one magnetic run in fifty ended in another state."}, "notes": ["A learned potential took the relaxation's first steps, and DFT finished it. No distortion of lower symmetry was looked for, except any that an order of spins or orbitals brings, so the crystal may be unstable against one.", "The hull is built from a list of measured and predicted phases of these elements, in the same method. Most of those were relaxed by a learned potential and then loosely by DFT, which in a few left the potential's cell as it was.", "A label such as Sr1 counts that element's sites, in the structure's order.", "Our list of phases has no other structure of this formula, so none was compared.", "The gap in r²SCAN is typically 20 to 30% too narrow, by our tests."], "structure": {"cell": {"a": 12.055, "b": 4.473, "c": 12.619}, "sites": [["Li", "4c", 0.1349, 0.25, 0.1431], ["Sr", "4c", 0.0624, 0.25, 0.3787], ["Sr", "4c", 0.2055, 0.25, 0.702], ["Sr", "4c", 0.3687, 0.25, 0.4399], ["As", "4c", 0.3127, 0.25, 0.0153], ["As", "4c", 0.4751, 0.25, 0.6759], ["H", "4c", 0.2385, 0.25, 0.2763]], "relaxed_in": "r²SCAN", "before_relaxation": {"source": "a calculated one from the Materials Project", "space_group": "Pnma", "cell": {"a": 12.1, "b": 4.496, "c": 12.631}, "sites": [["Li", "4c", 0.1352, 0.25, 0.1412], ["Sr", "4c", 0.0626, 0.25, 0.3779], ["Sr", "4c", 0.2054, 0.25, 0.7014], ["Sr", "4c", 0.3686, 0.25, 0.4392], ["As", "4c", 0.3131, 0.25, 0.0134], ["As", "4c", 0.4747, 0.25, 0.6754], ["H", "4c", 0.2383, 0.25, 0.2734]]}}, "values": {"formation_energy_eV_per_atom": -1.184, "energy_above_hull_meV_per_atom": 0, "cohesive_energy_eV_per_atom": 3.33, "band_gap_eV": 1.82, "gap_is_direct": false, "least_direct_gap_eV": 1.99, "density_g_per_cm3": 4.11, "volume_Å3_per_atom": 24.3, "magnetic_order": "none", "dimensions_of_bonding": 3, "is_polar": false, "nearest_neighbours_Å": {"Li–H": 2.09, "Sr–H": 2.49, "Li–As": 2.63}, "neighbours": {"Li": "1 H at 2.09 Å and 3 As (2 at 2.63 and 1 at 2.68 Å) [LiHAs₃, with angles of 90, 100, 116 and 120°]", "Sr1": "1 H at 2.49 Å, 1 Li at 3.10 Å and 5 As (2 at 3.20, 1 at 3.29 and 2 at 3.43 Å) [SrHAs₅ octahedron, angles 74 to 102°]", "Sr2": "2 H at 2.52 Å (125° apart), 2 Li at 3.04 Å and 4 As (1 at 3.18, 2 at 3.26 and 1 at 3.27 Å)", "Sr3": "1 H at 2.59 Å and 5 As (1 at 3.24 and 4 at 3.27 Å) [SrHAs₅ octahedron, angles 80 to 101°]", "As1": "1 Li at 2.68 Å and 7 Sr at 3.20 to 3.29 Å", "As2": "2 Li at 2.63 Å (116° apart) and 7 Sr at 3.18 to 3.43 Å", "H": "1 Li at 2.09 Å and 4 Sr (1 at 2.49, 2 at 2.52 and 1 at 2.59 Å)"}, "shortest_distances_of_other_pairs_Å": {"Sr–Sr": 3.77}, "lowest_mixture_of_other_formulas": [{"formula": "Sr5As3H", "space_group": "P6_3/mcm", "share_of_atoms": 0.429, "formation_energy_eV_per_atom": -1.261, "structure_is_from": "the Materials Project"}, {"formula": "LiSrAs", "space_group": "P6_3/mmc", "share_of_atoms": 0.429, "formation_energy_eV_per_atom": -1.21, "structure_is_by_analogy": true}, {"formula": "SrH2", "space_group": "Pnma", "share_of_atoms": 0.143, "formation_energy_eV_per_atom": -0.661, "structure_is_from": "the Materials Project"}], "energy_above_that_mixture_meV_per_atom": -31}, "notes_on_the_results": {"notes": ["Through its 3 As and 1 H, Li shares faces with 3 Sr, edges with 3 Sr, and corners with 2 Li (Li–As–Li 116°) and 10 Sr. Through its 5 As and 1 H, Sr1 shares faces with 1 Li and 1 Sr, edges with 10 Sr, and corners with 5 Li and 10 Sr (Sr–As–Sr 129 to 154°). Through its 4 As and 2 H, Sr2 shares faces with 2 Li and 1 Sr, edges with 9 Sr, and corners with 2 Li and 9 Sr (Sr–As–Sr 128 to 154°). Through its 5 As and 1 H, Sr3 shares faces with 2 Sr, edges with 3 Li and 7 Sr, and corners with 3 Li and 13 Sr (Sr–As–Sr 128 to 149°).", "The formation energy is relative to bcc Li, fcc Sr (ferromagnetic in r²SCAN, unlike the real metal; the moments lower that metal by about 8 meV per Sr atom), black As (not its usual form) and H₂ molecules.", "The LiSrAs in the mixture lies 3 meV per atom below a measured form, which is in space group Pnma (COD 4335613).", "The relaxed crystal is itself among the listed phases, one from the Materials Project, and the Materials Project or the COD lists a sample in its space group.", "No moments survive from a start with parallel spins.", "The band gap is indirect, from a point near k = (0.31, 0, 0) to the zone-boundary point k = (0, 0.5, 0.5). The least direct gap lies at Γ. Here k is in the reciprocal axes of the conventional cell."]}, "run_times": {"relaxation_and_ground_state": ["r²SCAN single point (28 atoms, 12 k-points, spin-polarised): 92 s on 4 vCPUs (Intel Xeon).", "r²SCAN single point (28 atoms, 81 k-points): 21 s on 16 vCPUs (AMD EPYC).", "r²SCAN relaxation (28 atoms, 12 k-points, 5 steps): 15 s on 16 vCPUs (AMD EPYC).", "r²SCAN single point with band energies, 2 runs (28 atoms, 12 k-points): 18 s (bands at 26 k-points) and 24 s (bands at 47 k-points) on 16 vCPUs (AMD EPYC).", "Together these used 27 vCPU-minutes."]}}